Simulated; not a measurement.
{"formula": "Pd6ZnSb", "space_group": "P4/mmm", "property": "optical response and colour of a metal", "method": {"name": "r²SCAN", "program": "dft", "known_error": "In our tests on 21 metals, its reflectance near 633 nm missed the measured one by 4 percentage points in the median, but by 19 to 28 in copper, TiN and AuAl₂, and in an earlier test by 38 in VN."}, "notes": ["The spectrum is that of independent particles, without local fields or spin–orbit coupling. The free electrons' damping isn't calculated, but taken as 0.1 eV. The transitions between bands are smeared by 0.1 eV, and their lifetimes, which would smooth peaks and dips, are left out.", "A reflectance is a flat surface's at normal incidence, and the colour is that of its mirror reflection in daylight. They and ε are means over polarisations. The film is free-standing and has that mean ε, and the sunlight is AM1.5G. The sphere is far smaller than the wavelength, and a value for a range is a mean over photon energy.", "The lowest plasmon is taken as the first energy at which ε₁ rises through zero with an ε₂ under 2, or under 5 if that zero is sharp."], "values": {"unscreened_plasma_energy_of_free_electrons_eV": 3.93, "least_unscreened_plasma_energy_over_polarisations_eV": 3.61, "polarisation_of_plasmon_and_onset": "across c", "lowest_plasmon_eV": null, "interband_onset_eV": null, "reflectance_percent": {"450 nm": 62, "550 nm": 60, "633 nm": 65, "650 nm": 65}, "permittivity_at_633_nm": {"ε1": -8.6, "ε2": 27}, "interband_ε2": {"0.5 eV": 40, "0.75 eV": 44, "1 eV": 50, "1.25 eV": 47, "1.5 eV": 39, "2 eV": 26, "3 eV": 13, "5 eV": 5.8}, "plasmonic_quality_−ε1/ε2_at_633_nm": 0.31, "colour_CIELAB": {"L*": 83, "a*": 4, "b*": 0, "C*": 4}, "sunlight_absorbed_by_an_opaque_piece_percent": 36, "daylight_through_a_10_nm_film_percent": 19, "width_of_hyperbolic_range_eV": 0.0, "absorption_of_a_small_sphere_in_water_um2_per_um3": {"400 to 700 nm": 14, "700 to 1350 nm": 3.3}, "mean_interband_ε2_from_800_to_2500_nm": 45}, "structure": {"cell": {"a": 5.552, "c": 3.988}, "sites": [["Pd", "2e", 0, 0.5, 0.5], ["Pd", "4j", 0.2459, 0.2459, 0], ["Zn", "1b", 0, 0, 0.5], ["Sb", "1d", 0.5, 0.5, 0.5]], "relaxed_in": "r²SCAN", "starting_structure": "a calculated one from the Alexandria database"}, "ground_state": {"method": "r²SCAN", "program": "dft", "energy_above_hull_meV_per_atom": 32, "magnetic_order": "none"}, "notes_on_the_results": {"notes": ["The free electrons' plasma energy is 3.93 eV (4.1 across c and 3.6 along c). The plasmon is given for light polarised across c, where the crystal conducts best. That polarisation's ε₁ first rises through zero at 0.59 eV, but with an ε₂ of 47 that is too damped to count as a plasmon. That polarisation has no plasmon up to 24 eV.", "Up to 8 eV, the mean ε₂ of the transitions between bands has a local peak of 53 at 1.1 eV. For light polarised across c, the ε₂ of the transitions between bands is already over 1 at 0.3 eV, the lowest energy that is looked at, so no onset is given.", "The absorption of a small sphere of it in water has no strong, clear peak between 0.5 and 5 eV, but rises to 85 μm² per μm³ by 5 eV. The sphere's plasmon needs ε₁ near −3.5 and a small ε₂.", "From 1.19 eV to 1.73 eV, ε₁ is negative for one polarisation and positive for another, and that is the widest of several such stretches. But to count as hyperbolic it has to be larger in size than ε₂ in both, and no such range is 0.05 eV wide. Within that stretch it comes nearest at 1.48 eV, where ε is −8.4 + 40i across c and 7.9 + 38i along c."]}, "run_times": {"this_property": ["r²SCAN single point with independent-particle optics (8 atoms, 448 k-points, 112-point k-mesh for the optics, 136 bands, k·p interpolation between the k-points): 62 s on 4 vCPUs (AMD EPYC)."]}}